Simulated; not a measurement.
{"formula": "La2MgZrO6", "space_group": "P2_1/c", "property": "relaxed structure and formation energy", "method": {"name": "r²SCAN", "program": "dft", "known_error": "On oxides and halides in our tests, it missed measured formation enthalpies by 0.07 eV per atom and volumes by 1% on average. Its competing phases and elements may have used any of our builds. Put on one zero, their energies agreed within 0.13 meV per atom in nine of ten, but about one magnetic run in fifty ended in another state."}, "notes": ["A learned potential took the relaxation's first steps, and DFT finished it. No distortion of lower symmetry was looked for, except any that an order of spins or orbitals brings, so the crystal may be unstable against one.", "The hull is built from a list of measured and predicted phases of these elements, in the same method. Most of those were relaxed by a learned potential and then loosely by DFT, which in a few left the potential's cell as it was.", "In our tests the cohesive energies of 22 transition metals missed by 0.4 eV per atom on average, and a compound carries its elements' errors in proportion.", "A label such as O1 counts that element's sites, in the structure's order.", "The gap in r²SCAN is typically 20 to 30% too narrow, by our tests."], "values": {"formation_energy_eV_per_atom": -3.602, "energy_above_hull_meV_per_atom": 4, "cohesive_energy_eV_per_atom": 6.83, "band_gap_eV": 4.79, "gap_is_direct": false, "least_direct_gap_eV": 4.81, "density_g_per_cm3": 6.13, "volume_Å3_per_atom": 13.26, "magnetic_order": "none", "dimensions_of_bonding": 3, "is_polar": false, "nearest_neighbours_Å": {"Zr–O": 2.09, "Mg–O": 2.1, "La–O": 2.39}, "neighbours": {"La": "8 O at 2.39 to 2.91 Å [2 more O at 3.35 to 3.38 Å]", "Mg": "6 O (2 at 2.10 and 4 at 2.11 Å) [MgO₆ octahedron]", "Zr": "6 O (2 at 2.09 and 4 at 2.10 Å) [ZrO₆ octahedron]", "O1": "1 Zr at 2.09 Å, 1 Mg at 2.11 Å and 3 La (1 at 2.42, 1 at 2.71 and 1 at 2.86 Å)", "O2": "1 Zr at 2.10 Å, 1 Mg at 2.10 Å and 3 La (1 at 2.42, 1 at 2.69 and 1 at 2.91 Å)", "O3": "1 Zr at 2.10 Å, 1 Mg at 2.11 Å and 2 La at 2.39 and 2.53 Å"}, "shortest_distances_of_other_pairs_Å": {"La–Mg": 3.32, "La–Zr": 3.33, "La–La": 3.96}, "lowest_mixture_of_other_formulas": [{"formula": "La2Zr2O7", "space_group": "Fd-3m", "share_of_atoms": 0.55, "formation_energy_eV_per_atom": -3.801, "structure_is_from": "the Materials Project"}, {"formula": "La2O3", "space_group": "P-3m1", "share_of_atoms": 0.25, "formation_energy_eV_per_atom": -3.683, "structure_is_from": "the Materials Project"}, {"formula": "MgO", "space_group": "Fm-3m", "share_of_atoms": 0.2, "formation_energy_eV_per_atom": -2.973, "structure_is_from": "the Materials Project"}], "energy_above_that_mixture_meV_per_atom": 4}, "structure": {"cell": {"a": 5.671, "b": 5.784, "c": 9.856, "beta": 124.85}, "sites": [["La", "4e", 0.2377, 0.0435, 0.7488], ["Mg", "2a", 0, 0, 0], ["Zr", "2d", 0.5, 0, 0.5], ["O", "4e", 0.1548, 0.2035, 0.4498], ["O", "4e", 0.2432, 0.7061, 0.4471], ["O", "4e", 0.348, 0.0315, 0.2507]], "relaxed_in": "r²SCAN", "before_relaxation": {"source": "a calculated one from the Alexandria database", "space_group": "P2_1/c", "cell": {"a": 5.704, "b": 5.844, "c": 9.929, "beta": 124.71}, "sites": [["La", "4e", 0.2358, 0.0467, 0.7485], ["Mg", "2a", 0, 0, 0], ["Zr", "2d", 0.5, 0, 0.5], ["O", "4e", 0.1495, 0.2014, 0.447], ["O", "4e", 0.2416, 0.7044, 0.4434], ["O", "4e", 0.3544, 0.0367, 0.2509]]}}, "notes_on_the_results": {"notes": ["Through its 8 O, La shares faces with 1 Mg and 1 Zr, edges with 4 La, 2 Mg and 2 Zr, and corners with 6 La, 1 Mg and 1 Zr. Through its 6 O, Mg shares faces with 2 La, edges with 4 La, and corners with 2 La and 6 Zr. Through its 6 O, Zr shares faces with 2 La, edges with 4 La, and corners with 2 La and 6 Mg.", "The formation energy is relative to double hcp La, hcp Mg, ω-Zr (lower in r²SCAN than its usual form) and O₂ molecules.", "Another structure of this formula, one from the Materials Project in space group Fm-3m, lies 165 meV per atom above the crystal.", "The relaxed crystal is itself among the listed phases, one from Alexandria.", "No moments survive from a start with parallel spins.", "The band gap is indirect, from the zone-boundary point k = (0.5, 0, 0) to Γ. The least direct gap lies at the zone-boundary point k = (0.5, 0, 0). Here k is in the reciprocal axes of the conventional cell."]}, "run_times": {"relaxation_and_ground_state": ["The learned potential PET-MAD, first guess at the structure, which DFT may not use (20 atoms): 14 s on 4 vCPUs (AMD EPYC).", "r²SCAN single point (20 atoms, 36 k-points, spin-polarised): 20 s on 4 vCPUs (AMD EPYC).", "r²SCAN single point (20 atoms, 150 k-points): 10 s on 16 vCPUs (AMD EPYC).", "r²SCAN relaxation (20 atoms, 36 k-points, 5 steps): 8 s on 16 vCPUs (AMD EPYC).", "r²SCAN single point with band energies, 2 runs (20 atoms, 36 k-points): 9 s (bands at 36 k-points) and 12 s (bands at 97 k-points) on 16 vCPUs (AMD EPYC).", "r²SCAN single point with band energies (20 atoms, 36 k-points, bands at 15 k-points): 12 s on 4 vCPUs (AMD EPYC).", "Together these used 13 vCPU-minutes."]}}